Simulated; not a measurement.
{"film": "amorphous InGaZnO₄ of low density (5.53 g/cm³)", "defect": "one added H", "method": "Plane-wave PAW DFT in VASP 6.6.1, with the potentials In_d, Ga_d_GW, Zn, O and H, at 450 eV, in a periodic amorphous cell of about 72 metal atoms, made self-consistent at the one k-point (¼, ¼, ¼). Each run begins with a rough one in PBEsol, which in a charged cell gives a BRMIX warning, as it starts from neutral atoms. Every run is a single point at a structure that r²SCAN relaxed in our DFT code, in a cell that a learned potential had quenched. A defect's structure is a minimum from a search about one site. It needn't be the lowest there, nor its charge the stable one. The cell has one defect for about 100 O, and a uniform background cancels any charge. Its O are matched to the perfect film's by the least movement, which also names any vacant site, and a distance from the defect is from the nearest of that site and its H. r²SCAN and LAK are meta-GGAs, and HSE06 is a screened hybrid. A shift is a core electron's binding energy, as XPS sees it, less its element's mean in the perfect cell. An initial-state shift has no hole, and is that of the depth of r²SCAN's 1s level, for the metals too. A shift with the hole comes from the cost in total energy of taking an electron from one atom's O 1s, In 3d, Ga 2p or Zn 2p shell and out of the cell, while the valence electrons relax, without spin, and the atoms and the other core electrons are held. That cost less the 1s level's depth is set against its mean over eight O, or two atoms of that metal, drawn at random from the perfect cell, and the difference is added to the initial-state shift. A defect's cell is aligned with the perfect one on the levels of the half of the atoms that lie furthest from the defect. The atoms described are any hydroxyl's O, the nearest metal to any H on metal and, where electrons are trapped, the nearby metal or pair of metals whose spheres gain most s electrons in r²SCAN. Beside an H, those must also match the metals that hold the electrons in our DFT code. If that leaves no O or no metal, the most changed one is added, which is that within 4 Å whose 1s level the defect moves most, up or down. In, Ga and Zn count as bonded to O within 2.65, 2.35 and 2.5 Å, and to H within 2.45, 2.2 and 2.25, and H to O within 1.3.", "film's_making": "The film is modelled by 8 cubic, periodic and stoichiometric cells of 168 atoms, with no surface and no hydrogen of their own. A learned potential cooled each from a melt, at 10 K/ps from 1,900 to 700 K, in a swollen box that it then released, which left it less dense, with wider voids. r²SCAN relaxed the cells to zero pressure, though a cube keeps a shear stress of about 1 GPa, and aged them: it put a vacancy (neutral, and +2) or a proton at each O, or a hydride beside each metal atom, relaxed, undid that and relaxed again, and kept any form that was over 0.04 eV lower with no O–O or metal–metal bond. A wider search can still find lower ones. A sputtered or ALD film isn't made so, and its structure may differ.", "known_errors": "An initial-state shift can have the wrong sign beside a defect: in our first 450 or so defects, r²SCAN's hole added 0.4 to 1.0 eV at a hydroxyl, and took 0.3 to 1.0 eV from a metal with trapped electrons, 0.2 ± 0.1 from a hydride's metal and 0.1 ± 0.2 from an O beside a vacancy. Beside a charged defect that was alone, with no free carriers, the shifts would be roughly 0.2 eV higher for each positive charge and lower for each negative one, which can be 100% of them, and that isn't added. The few drawn atoms leave the zero of the shifts with a hole unsure by about 0.04 eV, or 8% of a shift of 0.5 eV. In five defects' cells, a cutoff of 600 eV or four k-points moved r²SCAN's shifts by at most 0.01 eV, or 2% of their mean size. Between gases, such shifts were within about 5% of those of PySCF with all electrons, though each metal had only two or three gases. No larger cell was tried, and no second code has repeated a film.", "lab_check": "Against hydroxyls' measured O 1s shifts in eight crystalline hydroxides and oxyhydroxides, r²SCAN's were 14% (0.16 eV) off on average, mostly too small, which passes our bar of 25%. LAK's and HSE06's were 12% off. In amorphous InGaZnO₄, ZnGa₂O₄ and ZnAl₂O₄, seven separations of O 1s from a metal's line, less the same in that metal's own oxide, were 92% (0.23 eV) off in r²SCAN, which misses that bar, though the sources themselves scatter by 0.1 to 0.3 eV. The shifts of metal–metal bonds in GaSe and InSe had the right sign and were 33% too small, but are too few for a test. No shift at a vacancy or a hydride was checked.", "series": "XPS shifts: added H atoms in amorphous InGaZnO₄ of low density (5.53 g/cm³)", "cell": {"name": "cell 3, site 93", "atoms_with_no_defect": "In24 Ga24 Zn24 O96", "side_Å": 13.13, "film's_density_g/cm³": 5.53}, "charge": "−1", "hydrogen_is": "H on metal", "atoms_within_4_Å_of_the_defect_or_described_below,_by_their_numbers_in_this_cell,_xyz_in_Å": "H 168: 0.00 0.00 0.00; Zn 62: 0.11 -0.75 -1.45; In 0: -1.83 -0.10 0.74; O 154: -0.61 0.12 2.41; O 136: -2.15 -0.39 -1.34; O 156: 1.56 0.78 -2.04; O 93: 1.08 -2.37 -1.50; Zn 50: 2.33 -2.25 -0.10; Zn 49: 0.53 -1.26 2.97; O 151: -2.39 -2.06 1.13; O 132: 1.33 -2.57 1.76; O 139: -0.35 -0.96 -3.55; In 21: -1.80 0.57 -3.21; Zn 56: -0.76 1.71 3.36; O 90: -2.04 2.42 -2.22; O 143: -2.00 2.75 2.03; Zn 59: 3.41 -0.11 -2.08; Ga 33: 1.82 2.64 -2.39", "about_this_form": ["This form came from a search for H on metal, which usually isn't the lowest at this charge: in r²SCAN a hydroxyl beside a metal–metal bond is often lower."], "atoms": [{"line": "O 1s of atom 136", "is": "the most changed O within 4 Å", "neighbours_(and_how_many_O_each_metal_has)": "In at 2.12 Å (4 O), In at 2.13 Å (5 O), In at 2.16 Å (5 O), Zn at 2.29 Å (4 O)", "from_the_defect_Å": 2.56, "in_the_perfect_film": "Zn at 1.94 Å (4 O), In at 2.08 Å (4 O), In at 2.19 Å (5 O), In at 2.61 Å (5 O)", "moved_from_there_Å": 0.45, "initial-state_shift_in_r²SCAN_eV": -0.51, "of_which_the_change_from_the_perfect_film_eV": -0.74, "shift_with_the_hole_eV": {"r²SCAN": -0.83, "LAK": -0.85, "HSE06": -0.84}}, {"line": "Zn 2p of atom 62", "is": "the nearest metal to an H on metal", "neighbours": "O at 1.89, 2.16, 2.19 and 2.29 Å; H at 1.63 Å; nearest metal In at 2.92 Å", "from_the_defect_Å": 1.63, "in_the_perfect_film": "O at 1.84, 1.94, 2.10 and 2.12 Å; nearest metal In at 2.85 Å", "moved_from_there_Å": 0.16, "initial-state_shift_in_r²SCAN_eV": 0.32, "of_which_the_change_from_the_perfect_film_eV": 0.09, "shift_with_the_hole_eV": {"r²SCAN": -0.04, "LAK": -0.07, "HSE06": -0.09}}], "other_atoms_within_4_Å": {"columns": "the atom (and its neighbours), its distance from the defect in Å, its initial-state shift in r²SCAN, and the change in that from the perfect film, in eV", "rows": ["In 0 (4 O and 1 H, was 4 O) 1.98 -0.11 -0.31", "O 154 (InZn2) 2.49 -0.68 -0.55", "O 156 (InGaZn2) 2.68 0.17 -0.22", "O 93 (InZn2) 3.01 -0.50 -0.20", "Zn 50 (4 O) 3.25 0.01 0.01", "Zn 49 (4 O) 3.27 -0.42 -0.10", "O 151 (In3) 3.35 -0.72 -0.14", "O 132 (InGaZn2) 3.38 0.03 0.03", "O 139 (In3Zn) 3.69 0.20 -0.07", "In 21 (5 O) 3.73 0.01 -0.20", "Zn 56 (4 O) 3.85 -0.20 -0.15", "O 90 (In2Ga) 3.86 -0.16 -0.09", "O 143 (Ga2Zn) 3.96 -0.15 -0.14", "Zn 59 (4 O) 4.00 0.17 -0.09", "Ga 33 (4 O) 4.00 0.09 -0.06"]}, "initial-state_shifts_in_r²SCAN_of_the_cell's_96_O": {"mean_change_from_the_perfect_film_of_the_9_within_4_Å_eV": -0.23, "greatest_eV": {"here": 0.73, "at_the_same_sites_in_the_perfect_film": 0.8}, "number_over_+0.8_eV": {"here": 0, "at_the_same_sites_in_the_perfect_film": 1}}, "rough_addition_to_the_shifts_beside_the_defect_if_it_were_alone,_with_no_background_or_free_carriers,_as_a_point_charge_in_the_film's_calculated_static_permittivity_eV": -0.23, "mean_seconds_for_one_hole_on_16_vCPUs,_with_the_last_two_starting_from_r²SCAN's_orbitals": {"the start in PBEsol": 242, "r²SCAN": 400, "LAK": 401, "HSE06": 2572}, "run_times": ["r²SCAN ground state, with core levels and field gradients, in VASP, 2 runs (168 to 169 atoms): 748 to 896 s each on 16 vCPUs (AMD EPYC, Intel Xeon).", "single points with a core hole in r²SCAN, then LAK, then HSE06, in VASP, 2 runs (169 atoms): 3,572 to 3,662 s each on 16 vCPUs (AMD EPYC, Intel Xeon).", "LAK ground state, with core levels and field gradients, in VASP (169 atoms): 907 s on 16 vCPUs (AMD EPYC).", "HSE06 ground state, with core levels and field gradients, in VASP (169 atoms): 3,187 s on 16 vCPUs (AMD EPYC)."]}